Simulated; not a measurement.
{"formula": "PrRhSn", "space_group": "P-62m", "property": "phonon spectrum", "method": {"name": "harmonic phonons by finite displacements in r²SCAN", "program": "Our DFT code for the forces and phonopy 4.13 for the interpolation, with our own scripts for the force constants and sums", "known_error": "In our tests on crystals that r²SCAN makes metals without moments, the entropy at 298 K was typically 2% from the measured one and at worst 13% too low (13 crystals), the highest optical frequency at Γ, without any longitudinal shift, typically 4% and at worst 14% (14), and the zone's boundary wasn't tested."}, "notes": ["The force constants are from frozen waves at 6 distinct wavevectors, on a superlattice that is at least 14 Å across.", "The electrons are smeared by 0.15 eV, which weakens any anomaly that comes from the Fermi surface.", "The sums over the modes are given whether or not the crystal survives to each temperature, and leave out anharmonicity, thermal expansion and the electrons' part.", "The sums also lack the part of the 4f electrons that are held in the core.", "The k-points can move a metal's low modes far: in our tests a denser mesh raised one by half in one metal, and made a large imaginary one real in another.", "An instability that the Fermi surface causes between the calculated wavevectors could be missed, as could a weak one to a uniform strain.", "The Debye temperature is that of a Debye spectrum with the same mean frequency, and can lie far from the usual one, which rests on the sound waves.", "The dispersion's lines are in the reciprocal axes of the conventional cell, and run from Γ up to the wave that doubles the primitive cell. A point with * is interpolated, which is least sure for the lowest branches, and can make a real mode imaginary.", "Our tests of these vibrations against measurement had no crystal with a partly filled 4f shell in the core.", "The values leave out spin–orbit coupling.", "The remaining notes are on the crystal's structure and ground state.", "Pr is calculated as trivalent, with its 4f electrons held in the core, so their moment and levels are left out. Its PAW file is pslibrary's, regenerated with an added f projector that was set by agreement with VASP.", "The ground state's values with spin–orbit coupling are our DFT code's without it, plus the changes that VASP finds in r²SCAN, since our DFT code can't add it with our PAW files that hold 4f electrons in the core."], "caution": "The crystal's structure or ground state is in some doubt; see the notes after the results.", "values": {"has_imaginary_modes": false, "highest_frequency_cm-1": 190, "optical_frequencies_at_gamma_cm-1": [73, 73, 90, 90, 91, 91, 96, 96, 96, 99, 116, 116, 120, 120, 126, 133, 133, 145, 145, 148, 148, 153, 166, 189], "frequencies_at_zone_boundary_cm-1": {"M": [39, 54, 55, 64, 78, 89, 89, 94, 96, 98, 98, 107, 107, 111, 114, 114, 119, 124, 129, 134, 139, 141, 143, 153, 159, 161, 188], "A": [65, 65, 85, 85, 87, 88, 88, 90, 90, 98, 98, 103, 105, 110, 112, 116, 116, 119, 125, 125, 136, 146, 150, 150, 167, 167, 188], "L": [70, 72, 76, 79, 80, 81, 87, 88, 89, 96, 96, 98, 102, 105, 112, 119, 122, 126, 130, 131, 141, 144, 147, 152, 160, 167, 187]}, "dispersion_cm-1": {"(ζ, 0, 0)": {"ζ = 0": [0, 0, 0, 73, 73, 90, 90, 91, 91, 96, 96, 96, 99, 116, 116, 120, 120, 126, 133, 133, 145, 145, 148, 148, 153, 166, 189], "ζ = 1/4*": [22, 31, 52, 68, 80, 80, 84, 90, 92, 98, 102, 103, 105, 115, 117, 118, 119, 120, 136, 136, 140, 140, 147, 152, 154, 164, 189], "ζ = 1/2": [39, 54, 55, 64, 78, 89, 89, 94, 96, 98, 98, 107, 107, 111, 114, 114, 119, 124, 129, 134, 139, 141, 143, 153, 159, 161, 188]}, "(ζ, ζ, 0)": {"ζ = 0": [0, 0, 0, 73, 73, 90, 90, 91, 91, 96, 96, 96, 99, 116, 116, 120, 120, 126, 133, 133, 145, 145, 148, 148, 153, 166, 189], "ζ = 1/3*": [57, 57, 63, 66, 69, 69, 94, 94, 100, 105, 106, 106, 109, 109, 113, 116, 116, 119, 130, 134, 134, 142, 142, 158, 158, 160, 188], "ζ = 1/2": [39, 54, 55, 64, 78, 89, 89, 94, 96, 98, 98, 107, 107, 111, 114, 114, 119, 124, 129, 134, 139, 141, 143, 153, 159, 161, 188]}, "(0, 0, ζ)": {"ζ = 0": [0, 0, 0, 73, 73, 90, 90, 91, 91, 96, 96, 96, 99, 116, 116, 120, 120, 126, 133, 133, 145, 145, 148, 148, 153, 166, 189], "ζ = 1/4": [45, 45, 73, 81, 81, 88, 89, 89, 92, 92, 96, 102, 107, 107, 111, 115, 115, 122, 133, 133, 138, 146, 146, 159, 159, 162, 188], "ζ = 1/2": [65, 65, 85, 85, 87, 88, 88, 90, 90, 98, 98, 103, 105, 110, 112, 116, 116, 119, 125, 125, 136, 146, 150, 150, 167, 167, 188]}}, "density_of_states": {"bin_width_cm-1": 10, "percent_of_modes": [0, 0, 0, 1, 1, 3, 5, 7, 10, 12, 12, 11, 7, 8, 8, 6, 5, 0, 4]}, "mean_frequency_cm-1": 112, "mean_frequency_by_element_cm-1": {"Pr": 101, "Rh": 111, "Sn": 123}, "debye_temperature_of_the_mean_frequency_K": 215, "widest_gap_cm-1": 20, "branch_groups": [{"branches": 26, "range_cm-1": [0, 167], "kinetic_energy_percent": {"Pr": 35, "Sn": 33, "Rh": 32}}, {"branches": 1, "range_cm-1": [187, 190], "kinetic_energy_percent": {"Rh": 62, "Sn": 35}}], "zero_point_energy_meV_per_atom": 20.8, "vibrational_free_energy_meV_per_atom": {"50 K": 20, "100 K": 14, "200 K": -12, "298 K": -50, "600 K": -211, "1000 K": -485}, "vibrational_entropy_J_per_K_mol_atoms": {"50 K": 5.8, "100 K": 17.0, "200 K": 32.3, "298 K": 41.9, "600 K": 59.1, "1000 K": 71.8}, "isochoric_heat_capacity_J_per_K_mol_atoms": {"50 K": 11.7, "100 K": 20.0, "200 K": 23.5, "298 K": 24.3, "600 K": 24.8, "1000 K": 24.9}, "isochoric_specific_heat_at_298_K_J_per_g_K": 0.201, "mean_on_site_force_constant_N_per_m": {"Pr": 93, "Rh": 81, "Sn": 115}, "rms_displacement_along_one_axis_at_298_K_Å": {"Pr": 0.087, "Rh": 0.09, "Sn": 0.082}, "rms_displacement_along_one_axis_at_0_K_Å": {"Pr": 0.036, "Rh": 0.04, "Sn": 0.036}, "rms_displacement_by_axis_at_298_K_Å": {"Pr": {"c": 0.087, "perpendicular to c": 0.087}, "Rh": {"c": 0.086, "perpendicular to c": 0.093}, "Sn": {"c": 0.078, "perpendicular to c": 0.084}}}, "structure": {"cell": {"a": 7.477, "c": 4.196}, "sites": [["Pr", "3f", 0.4146, 0, 0], ["Rh", "1a", 0, 0, 0], ["Rh", "2d", "1/3", "2/3", 0.5], ["Sn", "3g", 0.7527, 0, 0.5]], "relaxed_in": "r²SCAN", "starting_structure": "a calculated one from the Materials Project"}, "ground_state": {"method": "r²SCAN", "program": "our DFT code", "energy_above_hull_meV_per_atom": 0, "magnetic_order_without_4f_moments": "none"}, "notes_on_the_results": {"notes": ["The zone's boundary is listed only where a wave doubles the cell. The softest mode there has 37% of its kinetic energy on Rh, 37% on Sn and 26% on Pr, and moves the atoms mostly perpendicular to c.", "The remaining notes are on the crystal's structure and ground state.", "Learned potentials relaxed some other structures of this formula and put them higher, and DFT didn't calculate them, so one may still be lower."]}, "run_times": {"this_property": ["Our DFT code, r²SCAN single point (9 atoms, 576 k-points): 46 s on 4 vCPUs (Intel Xeon).", "Our DFT code, r²SCAN single point, 39 runs: from 37 s (9 atoms, 576 k-points) to 7.8 min (36 atoms, 144 k-points) on 16 vCPUs (Intel Xeon), summing to 1.9 h.", "phonopy, phonon spectrum and thermal properties from given force constants (9 atoms): 2 s on 4 vCPUs (Intel Xeon).", "phonopy, phonon density of states from given force constants (9 atoms): 3 s on 4 vCPUs (Intel Xeon).", "phonopy, phonon dispersion from given force constants (9 atoms): 2 s on 4 vCPUs (Intel Xeon).", "Together these used 31 vCPU-hours."]}}